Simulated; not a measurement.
{"property": "capture of carriers at a defect's level", "host": "Hf₀.₅Zr₀.₅O₂ in hafnia's polar orthorhombic form, with Hf and Zr in alternate (001) planes", "formula": "HfZrO4", "space_group": "Pc", "defect": "Mg on a site of Hf next to Mg on a site of Hf", "symbol": "Mg_Hf–Mg_Hf", "level": "(0/-1)", "method": "Every value is calculated by DFT, and not measured, in our plane-wave PAW DFT code. Each is under its method's name: the screened hybrid HSE06; DD-r²SCAN, which is r²SCAN with a share of 1/ε∞ = 0.205 of unscreened exact exchange; the middle-range hybrid HISS; or plain r²SCAN, whose gap is too narrow. The cell has 144 sites, on r²SCAN's lattice, with one mean-value k-point and smooth cutoffs centred on 510 eV (HSE06 and HISS) and 540 eV (DD-r²SCAN and r²SCAN). Each charge's start came from a search of many sites, shapes and spins in r²SCAN and HSE06, on an earlier build. HSE06 relaxed those starts. To find two states that a downhill path joins, one charge's structure is then given the other charge and relaxed. Each method relaxed both states at those spins, and followed each along the line through the minima, with closed shells kept unpolarised. Lower electronic states were searched for at both minima's structures, and not at the other points. The points take a looser SCF tolerance than the default, which moved a test's energy by under 0.2 meV. Where the carrier leaves its orbital on the defect, the difference of the two curves is extended as a straight line. Levels have Kumagai and Oba's correction (Phys. Rev. B 89, 195205), and count from that method's own band edges. The ions beyond the cell are added, as a second vibration that a point charge displaces, to the relaxation energies, Huang–Rhys factors, light, barriers and cross-sections. Cross-sections follow Alkauskas, Yan and Van de Walle (Phys. Rev. B 90, 075202), on each method's anharmonic curves. All take HSE06's electron–phonon coupling with the bands within 26 meV of the edge, uncorrected for the cell's charge, and a point charge's Sommerfeld factor at HSE06's harmonic mean mass. That analysis is by our own code. There is no spin–orbit coupling, dispersion term, vibrational entropy or narrowing of the gap by vibrations.", "lab_check": {"result": "This kind missed most of the marks that were set before it was compared with measurements. Only its levels passed. The figures are HSE06's, mostly for Si, Ge and GaN, and no gate oxide or silicon nitride was checked.", "levels": "Passed in HSE06 and DD-r²SCAN, and missed in the other two. 55 of 57 were found, and missed by 0.13 eV on average (10% of the gap), and by up to 0.67. DD-r²SCAN's missed by 0.13, HISS's by 0.18 and r²SCAN's by 0.28. Differences within a host missed by 0.14 eV, which is 90% of their mean size, though those over 0.2 eV had the right sign in 93% of pairs. The only three in oxides (Ga₂O₃ and ZnO) were all about 0.4 eV too shallow (34 to 71% of their depth). HSE06's gaps of GaN and AlN are 8% too narrow, and the other hybrids' 5 to 16% too wide. Oxides' gaps may be further off.", "relaxation_energies": "Missed. 20 were too large by 0.17 eV on average (53% of the measured mean), as an offset and not a factor, and the other hybrids' were larger still. In GaN about 0.07 eV of that comes from how the measured ones are defined. Changes within a host were good to 28%, and those over 0.1 eV had the right sign in 96% of pairs. Ten phonon energies were 37% too low, largely as they leave out the ions beyond the cell.", "light": "Missed. All 16 energies were too low, by 0.45 eV on average (17%; DD-r²SCAN's missed by 12% and HISS's by 11%) and by up to 1.3 in ZnO, though changes over 0.2 eV within a host all had the right sign. Ten widths in GaN were within 11% on average, but their order was unreliable.", "cross_sections": "Missed badly. 30 of 44 got a value. The 16 that release under three times their relaxation energy were off by a median factor of 10, and by up to 10⁵. The other 14 were off by a median factor of about 6,000, and by up to 10¹⁰ or more, nearly all too low, as were all 7 at attractive centres.", "barriers": "Missed. The cross-sections' own had a value for only 11, which missed by 0.02 eV on average, or as much as their size. Of the 16 classical barriers on the curves, 8 were under 0.1 eV, and the rest were 0.12 to 2.3 eV. So a high barrier or a small cross-section here doesn't show that the real capture is slow."}, "known_error": "A random sample, of 69 levels of 25 defects, was repeated in HSE06 in a cell about twice as large, at one k-point. In gaps over 2 eV the levels moved by 0.3% of the gap on average, the relaxation energies by 1.5% of their mean and the barriers by 5% of theirs. In narrower gaps those were 1.3%, 7% and 27%, the last mostly in a few cases. Cross-sections typically moved under twofold, but at worst by over 10⁵ (in Ge). By the later, fuller set of those repeats, about one in nine distances between the minima, and one in seven Huang–Rhys factors, moved by 10% or more. Searching 26 crossings in all coordinates changed their barriers by about 20% of their mean, and lowered 5 by over 0.1 eV. In a small cell, VASP's HSE06 repeated 172 sums of the two relaxation energies to 0.3% of their mean in the wider gaps, and to 0.5% in the narrower. In one more it ended in another electronic state, and was 55% higher. A barrier that rests on an extended curve is rough. Searching 61 defects again, with three times the random moves, found a lower state at 7 of their 183 stable charges (4%).", "definitions": "Q is the mass-weighted distance along the straight line from the higher charge's minimum (x = 0) to the lower's (x = 1). A charge's relaxation energy is its energy at the other's structure above its own minimum. Its phonon energy is from the cell's curvature along Q about that minimum, and its Huang–Rhys factor counts the phonons in its relaxation. A barrier on the curves is the least classical energy at which the two states meet, with the carrier at its band's edge. Tunnelling or a crossing off the line can make a real activation energy far lower, and a repulsive centre's field adds to it. Marcus's is (released − λ)²/4λ, for the mean relaxation energy λ, where the two are within twofold. A capture is inverted if it releases more than the final charge's relaxation energy. Light's energies are vertical ones, between the level and that band's edge. They're given where they lie in the gap and both charges keep the carrier on the defect, and don't show that it glows. A width is at half height, for a Gaussian. It takes one vibration along the line for all those in the cell, and so is narrower than they would give wherever soft and stiff ones both take part. A cross-section is for direct capture by many phonons alone, into one final structure, and is the coefficient over √(3kT/m), with the density-of-states mass. It leaves out capture through excited or hydrogen-like states, other vibrations, Auger capture and light, so a real one can be far larger. The carrier is taken to be in its band, though many oxides trap holes by themselves. A host's atom between the sites, with an empty site beside it, has sometimes just swung aside by about 1 Å, with its bonds whole. A small v is a vacancy.", "notes_with_values_in_HSE06_unless_they_name_another_method": ["In this host HSE06 traps a hole with no defect, about 0.35 eV from its band's edge. So a defect binds one only by as much as its level is deeper than that.", "Some of these results are doubtful; see the notes after them."], "band_gap_eV": {"HSE06": 5.62, "DD-r²SCAN": 6.33, "HISS": 6.49, "r²SCAN": 4.47}, "level_above_valence_band_eV": {"HSE06": 1.16, "DD-r²SCAN": 1.34, "HISS": 1.66, "r²SCAN": 0.25}, "distance_between_the_minima_u½Å": {"HSE06": 6.51, "DD-r²SCAN": 6.55, "HISS": 6.52, "r²SCAN": 6.64}, "longest_move_of_an_atom_Å": {"HSE06": 0.99, "DD-r²SCAN": 1.01, "HISS": 1.01, "r²SCAN": 1.03}, "part_of_each_relaxation_energy_from_ions_beyond_the_cell_eV": 0.29, "states": [{"charge": 0, "net_spin_μB": 0, "structure_in_HSE06": "One O lies between the sites, with 2 O at 1.42 to 1.44 Å and 2 Mg at 2.16 to 2.37 Å. One Mg lies on a 7-fold site of Hf, with 7 O at 2.05 to 2.46 Å. One Mg lies 0.49 Å from a 7-fold site of Hf, with 7 O at 1.95 to 2.32 Å. A 3-fold site of O is empty, 1.29 Å from the O, 2.29 Å from the Mg and 2.51 Å from the Mg.", "relaxation_is_a_rough_one_from_an_extended_curve_in": "r²SCAN", "relaxation_energy_eV": {"HSE06": 2.16, "DD-r²SCAN": 2.22, "HISS": 2.89, "r²SCAN": 0.98}, "phonon_energy_meV": {"HSE06": 75, "DD-r²SCAN": 74, "HISS": 84, "r²SCAN": 64}, "Huang_Rhys_factor": {"HSE06": 28.0, "DD-r²SCAN": 30.0, "HISS": 34.0, "r²SCAN": 14.0}}, {"charge": -1, "net_spin_μB": 1, "structure_in_HSE06": "One O lies between the sites, with 1 O at 1.31 Å, 1 Mg at 2.05 Å and 1 Zr at 2.34 Å. One Mg lies on a 7-fold site of Hf, with 6 O at 2.06 to 2.26 Å. One Mg lies 0.40 Å from a 7-fold site of Hf, with 7 O at 1.95 to 2.35 Å. A 3-fold site of O is empty, 1.03 Å from the O, 3.97 Å from the Mg and 2.39 Å from the Mg.", "relaxation_energy_eV": {"HSE06": 4.18, "DD-r²SCAN": 4.34, "HISS": 4.66, "r²SCAN": 3.77}, "phonon_energy_meV": {"HSE06": 29, "DD-r²SCAN": 29, "HISS": 30, "r²SCAN": 28}, "Huang_Rhys_factor": {"HSE06": 140.0, "DD-r²SCAN": 140.0, "HISS": 150.0, "r²SCAN": 130.0}}], "electron_capture": {"reaction": "Mg_Hf–Mg_Hf(0) + e⁻ → Mg_Hf–Mg_Hf(-1)", "centre": "neutral", "energy_released_eV": {"HSE06": 4.46, "DD-r²SCAN": 4.99, "HISS": 4.84, "r²SCAN": 4.22}, "barrier_rests_on_an_extended_curve_in": "HSE06, DD-r²SCAN, HISS and r²SCAN", "barrier_on_the_curves_eV": {"HSE06": 0.0, "DD-r²SCAN": 0.02, "HISS": 0.01, "r²SCAN": 0.01}, "Marcus's_barrier_eV": {"HSE06": 0.13, "DD-r²SCAN": 0.22, "HISS": 0.07}, "emitted_light_eV": {"HSE06": 0.28, "DD-r²SCAN": 0.65, "HISS": 0.18, "r²SCAN": 0.45}, "no_cross_section": "No usable electron–phonon coupling was obtained."}, "hole_capture": {"reaction": "Mg_Hf–Mg_Hf(-1) + h⁺ → Mg_Hf–Mg_Hf(0)", "centre": "attractive", "energy_released_eV": {"HSE06": 1.16, "DD-r²SCAN": 1.34, "HISS": 1.66, "r²SCAN": 0.25}, "barrier_rests_on_an_extended_curve_in": "r²SCAN", "Marcus's_barrier_eV": {"HSE06": 0.32, "DD-r²SCAN": 0.29, "HISS": 0.3}, "absorbed_light_that_frees_the_carrier_eV": {"HSE06": 5.34, "DD-r²SCAN": 5.68, "HISS": 6.32, "r²SCAN": 4.02}, "doubts_on_the_cross_section": "The coupling was taken at a minimum beyond the stretch over which the curves follow one orbital, so it may be another orbital's. An attractive centre often captures much faster through its hydrogen-like states.", "direct_multiphonon_cross_section_at_300_K_cm²": {"HSE06": 4.9e-24, "DD-r²SCAN": 2.4e-22, "HISS": "under 1e-24", "r²SCAN": 4.4e-21}, "in_HSE06": {"coupling_eV_per_u½Å": 0.0047, "coupling_taken_at": "Mg_Hf–Mg_Hf(0)", "Sommerfeld_factor_at_300_K": 9.0, "coefficient_at_300_K_cm³_per_s": 3.6e-17, "cross_section_cm²": {"150 K": "under 1e-24", "450 K": 3.7e-21}}}, "agreement_between_methods": {"the_level_lies": {"in the gap's lower half": "HSE06, DD-r²SCAN, HISS and r²SCAN"}, "the_lower_barrier_on_the_curves_is": {"the electron's": "HSE06, DD-r²SCAN, HISS and r²SCAN"}, "the_electron's_capture_is": {"inverted": "HSE06, DD-r²SCAN, HISS and r²SCAN"}, "the_hole's_capture_is": {"not inverted": "HSE06, DD-r²SCAN, HISS and r²SCAN"}, "range_of_λ_among_the_hybrids_as_percent_of_its_mean": 18}, "atoms_in_HSE06": {"orbital_that_takes_the_carrier": "By Löwdin's projections at x = 0.44 and one k-point, which can make like atoms differ, it has 36% on O1 (mostly p), 32% on O2 (mostly p) and 15% on O3 (mostly p), and 2% on the half of the atoms that is furthest from the defect.", "bonds_and_near_distances_that_change_most_Å_from_0_to_-1": ["O1–O2 1.422 → 2.788", "Zr1–O1 3.570 → 2.566", "O3–Hf1 2.747 → 3.335", "Zr3–O2 2.381 → 2.067", "O7–Mg2 2.076 → 2.346", "O1–Zr4 3.255 → 3.007"], "columns": "atom | place at x = 0, in Å from the defect's middle | move to x = 1, in Å | moments at x = 0 and 1, in μB | Bader charges likewise", "nearest_atoms": ["O1 | -0.42 0.21 0.25 | 0.52 -0.15 -0.84 | 0.00 0.41 | -0.24 -0.47", "Mg1 | 1.45 1.66 0.28 | 0.06 -0.06 0.00 | 0.00 0.01 | 1.77 1.77", "Mg2 | -1.46 -1.68 0.09 | 0.15 0.15 0.26 | 0.00 0.01 | 1.76 1.76", "O2 | -0.75 -0.07 1.61 | -0.04 -0.19 0.43 | 0.00 0.00 | -0.71 -1.37", "O3 | -1.67 0.29 -0.47 | 0.47 -0.06 -0.24 | 0.00 0.48 | -0.72 -0.44", "O4 | -2.75 -2.26 1.42 | 0.01 -0.01 0.01 | 0.00 0.00 | -1.43 -1.43", "O5 | -0.18 -2.48 -1.23 | -0.01 -0.03 0.05 | 0.00 0.01 | -1.45 -1.43", "O6 | 2.61 2.91 1.43 | 0.01 -0.01 -0.01 | 0.00 0.00 | -1.42 -1.42", "O7 | -2.97 -2.31 -1.20 | 0.03 0.06 0.02 | 0.00 0.01 | -1.41 -1.40", "O8 | -0.09 2.55 1.40 | 0.02 -0.07 -0.08 | 0.00 0.00 | -1.40 -1.42", "O9 | -0.06 -2.58 1.38 | 0.02 -0.08 0.05 | 0.00 0.00 | -1.42 -1.43", "O10 | 1.85 0.45 1.96 | 0.03 0.03 0.05 | 0.00 0.00 | -1.38 -1.40", "O11 | 2.89 0.41 -0.67 | 0.07 0.01 0.01 | 0.00 0.00 | -1.42 -1.42", "O12 | 2.44 2.93 -1.16 | -0.02 -0.02 0.00 | 0.00 0.00 | -1.42 -1.43", "Zr1 | 1.06 -1.34 -2.60 | -0.03 0.05 0.04 | 0.00 0.02 | 2.71 2.72", "O13 | -0.70 -0.23 -3.15 | -0.02 0.03 -0.08 | 0.00 0.01 | -1.37 -1.35", "Zr2 | -1.66 1.64 2.65 | 0.06 -0.18 -0.05 | 0.00 0.00 | 2.73 2.72", "Zr3 | 1.05 -1.24 2.63 | -0.09 0.07 0.02 | 0.00 0.00 | 2.72 2.72", "Zr4 | -1.54 1.51 -2.51 | -0.01 0.05 -0.09 | 0.00 0.00 | 2.72 2.71", "Hf1 | -4.03 1.52 0.20 | -0.09 0.03 0.01 | 0.00 0.00 | 2.75 2.73"]}, "curves_in_HSE06": {"columns": "x | Q in u½Å | the cell's energy in eV above its own minimum, of Mg_Hf–Mg_Hf(0) | of Mg_Hf–Mg_Hf(-1). Brackets mark a point that the curve leaves out, as one charge's electrons are changing their state there or before it, and a dash one that wasn't obtained.", "points": ["-0.24 | -1.59 | 2.673 | –", "-0.19 | -1.27 | 1.455 | (5.747)", "-0.14 | -0.91 | 0.629 | (4.877)", "-0.10 | -0.65 | 0.288 | (4.494)", "0.00 | 0.00 | 0.000 | (3.897)", "0.11 | 0.72 | 0.204 | 2.956", "0.22 | 1.45 | 0.608 | 1.984", "0.33 | 2.17 | 1.019 | 1.349", "0.44 | 2.89 | 1.357 | 0.957", "0.56 | 3.62 | 1.601 | 0.675", "0.67 | 4.34 | 1.751 | 0.421", "0.78 | 5.06 | 1.819 | 0.198", "0.89 | 5.78 | 1.846 | 0.050", "1.00 | 6.51 | 1.871 | 0.000", "1.19 | 7.72 | 2.021 | 0.147", "1.37 | 8.92 | (2.453) | 0.636", "1.53 | 9.98 | (3.163) | 1.452", "1.68 | 10.95 | – | 2.661"]}, "host_crystal": {"primitive_cell_Å": ["0.0000 5.0511 0.0000", "-0.0077 0.0000 5.0781", "5.2654 0.0000 -0.0080"], "supercell_matrix": [[-2, 1, -1], [1, -2, -1], [-1, -2, 1]], "nearest_image_Å": 12.5, "means_over_directions_in_r²SCAN": {"optical_permittivity": 4.88, "static_permittivity": 23.6, "mean_longitudinal_optical_phonon_meV": 83}, "masses_of_one_band_and_valley_in_HSE06": {"electron": {"density_of_states": 1.8, "harmonic_mean": 1.8}, "hole": {"density_of_states": 2.5, "harmonic_mean": 1.7}}}, "notes_on_the_results": {"notes_with_values_in_HSE06_unless_they_name_another_method": ["This Mg_Hf–Mg_Hf(0) lies 0.41 eV above the lowest that was found at that charge, and so is metastable. The level between the two charges' lowest states is at 1.57 eV from the valence band's edge.", "At the other charge's structure Mg_Hf–Mg_Hf(0) has a lower electronic state than the one whose values are given: by 0.79 eV in HSE06 (net spin 2 μB), 0.93 eV in DD-r²SCAN (net spin 2 μB) and 1.21 eV in HISS (net spin 2 μB).", "Mg_Hf–Mg_Hf(-1) is never the lowest charge (a negative U), by at least 0.21 eV: 0 and -2 are equal at 1.36 eV from the valence band's edge.", "In HSE06, DD-r²SCAN, HISS and r²SCAN the carrier changes its orbital on the defect between the minima. The curves keep to one orbital, so barriers beyond that change are less sure.", "In HSE06, DD-r²SCAN and HISS an atom moves by over 0.6 Å, so one straight vibration describes the change only roughly.", "In r²SCAN a curve has a hump between the minima, so the straight line is a poor path, and its barriers, phonon energies and cross-sections may be far off."]}, "run_times": ["HSE06 relaxation and search for lower electronic states in our DFT code, 4 runs (144 atoms): 28 to 54 s each on one H100.", "HSE06 in our DFT code: both charges' relaxations, the points of both curves, and the searches for lower electronic states (144 atoms): 451 s on one H100.", "HSE06 relaxation of the perfect supercell, and band edges in the primitive cell, in our DFT code (144 atoms): 24 s on one H200.", "HSE06 electron–phonon couplings with the band edges in our DFT code (144 atoms): 64 s on one H100.", "DD-r²SCAN in our DFT code: both charges' relaxations, the points of both curves, and the searches for lower electronic states (144 atoms): 479 s on one H100.", "DD-r²SCAN relaxation of the perfect supercell, and band edges in the primitive cell, in our DFT code (144 atoms): 24 s on one H200.", "HISS in our DFT code: both charges' relaxations, the points of both curves, and the searches for lower electronic states (144 atoms): 437 s on one H100.", "HISS relaxation of the perfect supercell, and band edges in the primitive cell, in our DFT code (144 atoms): 34 s on one H200.", "r²SCAN in our DFT code: both charges' relaxations, the points of both curves, and the searches for lower electronic states (144 atoms): 1,693 s on 32 vCPUs (AMD EPYC 9755).", "r²SCAN relaxation of the perfect supercell, and band edges in the primitive cell, in our DFT code (144 atoms): 17 s on 32 vCPUs (AMD EPYC)."]}